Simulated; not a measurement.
{"formula": "Na3POS3", "space_group": "Cmc2_1", "property": "infrared spectrum", "method": {"name": "r²SCAN, from the harmonic vibrations at Γ and the Born charges", "program": "dft", "known_error": "In our tests of r²SCAN on 200 measured infrared and Raman lines of 41 crystals, half of the frequencies were within 1.6% and nine in ten within 7%, soft ones worst, but no intensity was compared with a measurement."}, "notes": ["By symmetry, the optical modes are 10A2, seen in Raman spectra alone; and 13A1 + 9B1 + 13B2, seen in both Raman and infrared spectra.", "Only a few kinds of bond are examined in naming a mode's motion, so it may also stretch others.", "The lines are at their harmonic, transverse frequencies. Stability away from Γ wasn't calculated. Intensities are areas, averaged over directions and for a mole of the formula as it's written. A relative one has the largest as 100, and is null where symmetry forbids the line. Brackets give the direction of the field that is absorbed. Only the main shares of the kinetic energy are given.", "The remaining notes are on the crystal's structure and ground state.", "The gap in r²SCAN is typically 20 to 30% too narrow, by our tests."], "caution": "Some of these results are doubtful; see the notes after them.", "structure": {"cell": {"a": 9.51, "b": 11.568, "c": 5.89}, "sites": [["Na", "4a", 0, 0.1293, 0], ["Na", "8b", 0.202, 0.3825, 0.0459], ["P", "4a", 0, 0.2942, 0.4355], ["O", "4a", 0, 0.3033, 0.1765], ["S", "4a", 0, 0.1199, 0.5208], ["S", "8b", 0.1792, 0.3674, 0.5626]], "relaxed_in": "r²SCAN", "starting_structure": "a measured one from the Crystallography Open Database"}, "values": {"infrared_active_lines": 35, "strongest_line_cm-1": 576, "its_intensity_km_per_mol": 660, "total_intensity_km_per_mol": 2618, "highest_polar_longitudinal_frequency_cm-1": 1058, "lines": [{"frequency_cm-1": 54, "symmetry": "A2", "relative_intensity": null, "raman_active": true, "kinetic_energy": "Na 74%, S 26%"}, {"frequency_cm-1": 62, "symmetry": "A1 (∥ c)", "relative_intensity": 0, "raman_active": true, "kinetic_energy": "Na 49%, S 47%"}, {"frequency_cm-1": 73, "symmetry": "B1 (∥ a)", "relative_intensity": 4, "raman_active": true, "kinetic_energy": "Na 75%, S 24%"}, {"frequency_cm-1": 73, "symmetry": "A2", "relative_intensity": null, "raman_active": true, "kinetic_energy": "S 53%, Na 42%"}, {"frequency_cm-1": 83, "symmetry": "B2 (∥ b)", "relative_intensity": 3, "raman_active": true, "kinetic_energy": "Na 49%, S 45%"}, {"frequency_cm-1": 94, "symmetry": "B2 (∥ b)", "relative_intensity": 0, "raman_active": true, "kinetic_energy": "S 45%, Na 33%", "motion": "shifts POS₃ groups"}, {"frequency_cm-1": 99, "symmetry": "B1 (∥ a)", "relative_intensity": 8, "raman_active": true, "kinetic_energy": "Na 50%, S 49%"}, {"frequency_cm-1": 107, "symmetry": "A2", "relative_intensity": null, "raman_active": true, "kinetic_energy": "Na 55%, S 43%"}, {"frequency_cm-1": 113, "symmetry": "A1 (∥ c)", "relative_intensity": 0, "raman_active": true, "kinetic_energy": "S 41%, Na 27%, P 19%", "motion": "shifts POS₃ groups"}, {"frequency_cm-1": 116, "symmetry": "B1 (∥ a)", "relative_intensity": 9, "raman_active": true, "kinetic_energy": "Na 57%, S 39%"}, {"frequency_cm-1": 123, "symmetry": "A2", "relative_intensity": null, "raman_active": true, "kinetic_energy": "Na 53%, S 21%, P 16%"}, {"frequency_cm-1": 131, "symmetry": "B2 (∥ b)", "relative_intensity": 15, "raman_active": true, "kinetic_energy": "Na 84%"}, {"frequency_cm-1": 134, "symmetry": "A1 (∥ c)", "relative_intensity": 0, "raman_active": true, "kinetic_energy": "Na 87%"}, {"frequency_cm-1": 152, "symmetry": "B1 (∥ a)", "relative_intensity": 7, "raman_active": true, "kinetic_energy": "Na 62%, S 37%"}, {"frequency_cm-1": 158, "symmetry": "B2 (∥ b)", "relative_intensity": 2, "raman_active": true, "kinetic_energy": "Na 66%, S 24%"}, {"frequency_cm-1": 158, "symmetry": "A1 (∥ c)", "relative_intensity": 24, "raman_active": true, "kinetic_energy": "Na 75%, S 16%"}, {"frequency_cm-1": 162, "symmetry": "A2", "relative_intensity": null, "raman_active": true, "kinetic_energy": "S 51%, Na 46%"}, {"frequency_cm-1": 164, "symmetry": "B1 (∥ a)", "relative_intensity": 1, "raman_active": true, "kinetic_energy": "Na 48%, S 44%"}, {"frequency_cm-1": 164, "symmetry": "A1 (∥ c)", "relative_intensity": 0, "raman_active": true, "kinetic_energy": "Na 56%, S 38%"}, {"frequency_cm-1": 164, "symmetry": "A2", "relative_intensity": null, "raman_active": true, "kinetic_energy": "Na 69%, S 19%"}, {"frequency_cm-1": 169, "symmetry": "B2 (∥ b)", "relative_intensity": 3, "raman_active": true, "kinetic_energy": "Na 58%, S 33%"}, {"frequency_cm-1": 180, "symmetry": "A2", "relative_intensity": null, "raman_active": true, "kinetic_energy": "S 77%, Na 20%"}, {"frequency_cm-1": 188, "symmetry": "B2 (∥ b)", "relative_intensity": 8, "raman_active": true, "kinetic_energy": "S 51%, Na 45%"}, {"frequency_cm-1": 190, "symmetry": "A1 (∥ c)", "relative_intensity": 0, "raman_active": true, "kinetic_energy": "S 50%, Na 48%"}, {"frequency_cm-1": 228, "symmetry": "A1 (∥ c)", "relative_intensity": 12, "raman_active": true, "kinetic_energy": "Na 64%, S 31%"}, {"frequency_cm-1": 232, "symmetry": "B1 (∥ a)", "relative_intensity": 9, "raman_active": true, "kinetic_energy": "Na 62%, S 34%"}, {"frequency_cm-1": 237, "symmetry": "B2 (∥ b)", "relative_intensity": 0, "raman_active": true, "kinetic_energy": "Na 62%, S 31%"}, {"frequency_cm-1": 246, "symmetry": "B1 (∥ a)", "relative_intensity": 0, "raman_active": true, "kinetic_energy": "S 76%", "motion": "bends POS₃ groups"}, {"frequency_cm-1": 248, "symmetry": "A1 (∥ c)", "relative_intensity": 2, "raman_active": true, "kinetic_energy": "S 49%, Na 42%"}, {"frequency_cm-1": 253, "symmetry": "B2 (∥ b)", "relative_intensity": 2, "raman_active": true, "kinetic_energy": "Na 60%, S 33%"}, {"frequency_cm-1": 273, "symmetry": "A2", "relative_intensity": null, "raman_active": true, "kinetic_energy": "S 58%, Na 34%", "motion": "bends POS₃ groups"}, {"frequency_cm-1": 297, "symmetry": "B2 (∥ b)", "relative_intensity": 0, "raman_active": true, "kinetic_energy": "S 60%, P 24%", "motion": "bends POS₃ groups"}, {"frequency_cm-1": 304, "symmetry": "A1 (∥ c)", "relative_intensity": 0, "raman_active": true, "kinetic_energy": "S 53%, P 23%", "motion": "bends POS₃ groups"}, {"frequency_cm-1": 396, "symmetry": "B2 (∥ b)", "relative_intensity": 0, "raman_active": true, "kinetic_energy": "O 63%, S 32%", "motion": "bends POS₃ groups"}, {"frequency_cm-1": 397, "symmetry": "A1 (∥ c)", "relative_intensity": 0, "raman_active": true, "kinetic_energy": "O 64%, S 30%", "motion": "bends POS₃ groups"}, {"frequency_cm-1": 418, "symmetry": "A2", "relative_intensity": null, "raman_active": true, "kinetic_energy": "O 69%, S 25%", "motion": "bends POS₃ groups"}, {"frequency_cm-1": 422, "symmetry": "B1 (∥ a)", "relative_intensity": 7, "raman_active": true, "kinetic_energy": "O 70%, S 24%", "motion": "bends POS₃ groups"}, {"frequency_cm-1": 467, "symmetry": "B2 (∥ b)", "relative_intensity": 6, "raman_active": true, "kinetic_energy": "S 64%, P 23%", "motion": "stretches P–S symmetrically"}, {"frequency_cm-1": 468, "symmetry": "A1 (∥ c)", "relative_intensity": 1, "raman_active": true, "kinetic_energy": "S 66%, P 20%", "motion": "stretches P–S symmetrically"}, {"frequency_cm-1": 535, "symmetry": "B2 (∥ b)", "relative_intensity": 97, "raman_active": true, "kinetic_energy": "P 67%, S 26%", "motion": "stretches P–S antisymmetrically"}, {"frequency_cm-1": 538, "symmetry": "A1 (∥ c)", "relative_intensity": 1, "raman_active": true, "kinetic_energy": "P 67%, S 27%", "motion": "stretches P–S antisymmetrically"}, {"frequency_cm-1": 575, "symmetry": "A2", "relative_intensity": null, "raman_active": true, "kinetic_energy": "P 68%, S 26%", "motion": "stretches P–S antisymmetrically"}, {"frequency_cm-1": 576, "symmetry": "B1 (∥ a)", "relative_intensity": 100, "raman_active": true, "kinetic_energy": "P 68%, S 28%", "motion": "stretches P–S antisymmetrically"}, {"frequency_cm-1": 1034, "symmetry": "A1 (∥ c)", "relative_intensity": 70, "raman_active": true, "kinetic_energy": "O 65%, P 35%", "motion": "stretches P–O"}, {"frequency_cm-1": 1043, "symmetry": "B2 (∥ b)", "relative_intensity": 0, "raman_active": true, "kinetic_energy": "O 64%, P 36%", "motion": "stretches P–O"}]}, "ground_state": {"method": "r²SCAN", "program": "dft", "energy_above_hull_meV_per_atom": 0, "magnetic_order": "none"}, "notes_on_the_results": {"notes": ["The second strongest line, at 535 cm⁻¹, is 97% as strong as the strongest, so a small error could make them change places.", "The Born charges, as means over directions and each element's atoms, are 1.14 for Na, 2.80 for P, −1.70 for O and −1.51 for S. A line's dipole needn't follow from the mean Born charges, since their principal values run from 1.88 to 3.34 for P, from −2.44 to −1.24 for O and from −2.57 to −0.91 for S."]}, "run_times": {"this_property": ["r²SCAN DFPT Γ-point phonons, permittivity and Born charges with their ground state (16 atoms, 32 k-points, further k-points of its own for the field's response): 33 s on 16 vCPUs (AMD EPYC)."]}}